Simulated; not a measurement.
{"material": "amorphous SiO₂/largely crystalline HfO₂ with an oxide layer of 50% Be and 50% Sn", "family": "dipole layers between amorphous silica and largely crystalline hafnia", "design": {"dopant": "Sn", "codopant": "Be", "share": 50}, "added_cations_1e14_per_cm2": {"Be": 3.63, "Sn": 3.63}, "method": "Learned potentials made this structure. NEP89 quenched the two films, and PET-MAD relaxed them, and then, with every mass set to 25 u, melted the middle of the stack at 5000 K, held it at 3200 K for 4.5 ps, cooled it to 1400 K in 9 ps and then to 100 K, and relaxed it. r²SCAN at 500 eV (PAW, Γ point, dipole correction) then relaxed it for up to 12 steps, towards 0.12 eV/Å. Atoms tagged 0 stayed where the potentials put them, and those tagged 2 moved as one body. The undoped stacks' and crystalline oxides' values were calculated beforehand in the DFT code, with the same PAW files. A threshold shift is the vacuum step of a blank, which is the same stack with a layer of HfO₂, less this stack's.", "check_against_measurements": "This method missed its check: for six elements, differences between mean shifts were 0.32 V off, where 0.25 was allowed and predicting no change gives 0.44. That supports a large change's direction, and not its size. The other quantities are unchecked. No measured shift was compared for Be. No measured shift was compared for Sn.", "limits": "There is no silicon channel, gate metal or fixed charge, and the layer was put at the interface by hand. The potentials have no explicit long-range electrostatics. PET-MAD's energies favour large dipoles more than r²SCAN's do, so it probably exaggerates differences between layers. The slab's free faces can set its gap. The melt's height is fixed by an assumed volume for each oxide, which the added thickness mostly repeats.", "note": "This is one small glass. Its step scatters from glass to glass by 0.6 to 1.2 V, depending on the layer, so only the mean of many is a prediction. A state's shares are as the DFT code divides it among the atoms, and another division would give other shares.", "zero_of_the_shifts": "The blank only adds HfO₂ to HfO₂, which should shift nothing, yet its vacuum step lies 0.26 ± 0.05 V from that of the stack with no layer, for an unknown cause. So the zero of these shifts is unsure by about that much, and those from the blank were mostly more negative than the measured ones.", "threshold_shift_of_all_cells_V": {"mean": -0.002, "standard_error": 0.074, "cells": 120, "mean_from_the_stack_with_no_layer": 0.257}, "r2SCAN": {"vacuum_step_hafnia_less_silica_eV": -1.063, "slab_gap_eV": 2.459, "highest_filled_state_shares": {"O": 0.95, "Si": 0.01, "Hf": 0.01, "Be": 0.02, "Sn": 0.02}, "lowest_empty_state_shares": {"O": 0.57, "Si": 0.03, "Hf": 0.03, "Be": 0.0, "Sn": 0.37}, "threshold_shift_V": 0.009, "largest_force_left_eV_per_angstrom": 0.435, "dopants": {"Be": {"effective_coordination_number": 3.32, "oxygen_bond_angstrom": 1.578, "share_of_its_oxygens_on_Si": 0.38, "share_of_its_oxygens_on_Hf": 0.46}, "Sn": {"effective_coordination_number": 4.67, "oxygen_bond_angstrom": 2.011, "share_of_its_oxygens_on_Si": 0.61, "share_of_its_oxygens_on_Hf": 0.28}}, "Si_O_Si_bridges": 41, "oxygens_on_one_Si": 14, "O_O_bonds": 0}, "structure_from_the_learned_potentials": {"cell_angstrom": [10.5, 10.5, 29.0], "elements": "O Si O O O Si Si Si Si O O Si O O Si O O Si O O O Si O O O O O Si Si Si O O O O O Si O Si O Si O O O Si Si O O O Si Si O O Si O Si O O O O O O Si O O Si O O O O O O Si Hf O O Hf O Hf O Hf O O Hf O Hf O O O O O Hf Hf Hf O O Hf O O O Hf O Hf O Hf O O O O Hf Hf Hf Hf O Hf O O O Hf O O O O O Hf O Hf O O O O Hf O O O O Hf O O O O O Hf O O Be O O O O O Be Sn Sn O Sn O Be O O O Be O O Sn", "tags": "00010110100001111010110111100011010001011100000110011110100001100101011122221121112222111111222122112222111122111222211221212211111221112122221111111111111111111111", "positions_angstrom": [[9.705, 2.914, 5.577], [5.353, 4.503, 6.988], [2.316, 9.972, 6.102], [6.016, 3.72, 10.932], [0.91, 6.389, 7.918], [5.541, 5.549, 14.934], [2.538, 10.236, 12.334], [0.956, 6.766, 6.318], [1.619, 5.368, 11.272], [6.154, 0.969, 8.183], [7.594, 1.298, 6.015], [10.492, 2.656, 8.727], [0.578, 3.699, 7.632], [7.525, 8.582, 10.769], [4.48, 2.07, 11.704], [1.39, 6.862, 10.551], [2.03, 10.225, 10.765], [9.18, 1.547, 6.354], [5.492, 9.983, 10.211], [6.654, 5.392, 6.608], [0.452, 4.461, 11.987], [1.368, 0.47, 15.018], [1.204, 1.643, 9.105], [9.598, 9.724, 12.642], [4.755, 6.895, 14.58], [3.922, 0.66, 12.424], [8.324, 3.738, 12.232], [7.882, 5.614, 7.614], [3.874, 9.891, 6.638], [2.011, 6.292, 9.103], [7.131, 5.67, 14.637], [6.39, 6.259, 10.238], [5.508, 2.968, 6.471], [2.658, 5.609, 12.528], [10.183, 0.298, 6.004], [0.75, 9.684, 6.567], [4.953, 0.424, 5.936], [7.716, 7.153, 9.956], [9.308, 1.839, 7.952], [3.372, 4.337, 13.33], [10.005, 10.437, 10.191], [3.402, 3.174, 12.203], [0.666, 5.363, 5.495], [6.073, 1.426, 6.618], [3.725, 6.947, 6.801], [9.153, 5.271, 6.769], [5.13, 4.514, 8.609], [2.222, 4.803, 9.845], [9.735, 3.382, 11.605], [10.303, 4.247, 6.311], [4.221, 5.457, 6.343], [9.84, 3.381, 9.988], [0.976, 0.089, 9.554], [7.779, 0.626, 11.234], [6.288, 4.701, 9.722], [3.804, 10.355, 8.202], [10.038, 1.829, 12.058], [2.442, 7.147, 5.865], [4.506, 8.368, 6.564], [0.769, 9.697, 8.2], [0.193, 8.203, 6.101], [6.689, 9.906, 11.275], [6.248, 9.704, 12.791], [7.91, 7.113, 8.264], [4.909, 0.551, 9.152], [10.296, 0.474, 15.46], [7.689, 4.542, 8.835], [4.386, 1.766, 10.106], [3.37, 6.848, 8.397], [2.918, 8.76, 12.862], [8.975, 6.691, 10.936], [9.369, 0.438, 11.576], [0.906, 6.508, 23.066], [0.897, 2.505, 21.498], [0.905, 5.031, 21.682], [4.404, 1.254, 23.079], [1.385, 9.059, 17.888], [2.681, 4.587, 18.224], [2.655, 5.357, 23.498], [0.644, 2.193, 19.405], [2.686, 3.568, 19.878], [3.743, 2.898, 17.608], [6.153, 3.917, 21.972], [6.155, 0.105, 23.505], [0.902, 1.25, 23.078], [7.901, 10.284, 21.684], [6.038, 3.648, 19.747], [5.0, 1.607, 15.723], [9.448, 1.296, 19.012], [9.646, 9.002, 19.85], [8.632, 6.569, 15.55], [4.187, 1.846, 19.255], [7.904, 6.506, 23.069], [4.4, 7.754, 21.491], [0.904, 10.286, 21.677], [7.781, 2.336, 19.332], [2.652, 2.547, 23.453], [7.899, 2.507, 21.493], [0.84, 3.538, 17.914], [8.817, 9.72, 15.788], [6.156, 7.797, 23.446], [7.903, 1.255, 23.077], [4.404, 10.282, 21.69], [2.654, 3.915, 21.977], [9.687, 3.76, 19.898], [2.233, 0.955, 19.419], [10.098, 5.208, 16.065], [4.869, 4.469, 13.878], [6.153, 9.168, 21.974], [9.653, 9.171, 21.963], [5.744, 10.184, 17.127], [9.786, 4.973, 18.21], [4.738, 9.637, 15.269], [4.404, 6.501, 23.074], [2.647, 7.8, 23.444], [9.646, 2.551, 23.455], [7.899, 7.756, 21.484], [0.769, 7.833, 19.362], [2.777, 8.731, 19.822], [9.655, 5.362, 23.496], [4.403, 5.03, 21.683], [2.321, 4.181, 14.588], [9.654, 7.802, 23.434], [4.67, 7.729, 19.332], [4.4, 2.503, 21.493], [2.652, 9.168, 21.969], [9.528, 6.594, 19.351], [10.056, 6.526, 13.751], [9.999, 8.084, 16.29], [6.211, 9.034, 19.881], [7.939, 7.993, 19.175], [9.655, 0.107, 23.494], [6.154, 5.355, 23.497], [7.139, 0.243, 15.444], [7.976, 3.83, 17.981], [6.274, 5.064, 18.224], [2.649, 0.105, 23.497], [4.001, 0.12, 18.145], [7.903, 5.034, 21.681], [0.906, 7.756, 21.48], [6.15, 2.548, 23.448], [9.652, 3.919, 21.978], [1.272, 6.048, 18.439], [8.214, 8.257, 14.384], [6.912, 3.225, 12.063], [1.554, 0.495, 13.378], [7.739, 9.307, 17.516], [2.257, 1.54, 15.771], [5.367, 5.033, 16.454], [1.835, 9.431, 15.403], [2.556, 9.991, 18.66], [9.05, 7.841, 12.57], [1.035, 5.648, 14.74], [6.208, 1.247, 18.646], [5.623, 0.574, 14.128], [5.879, 2.081, 12.64], [1.074, 8.471, 16.444], [4.163, 5.814, 18.724], [6.447, 6.574, 19.494], [2.062, 7.036, 15.696], [3.617, 1.977, 16.259], [7.927, 6.341, 17.416], [5.079, 8.339, 17.53], [3.417, 8.285, 14.738]]}, "structure_after_r2SCAN": {"cell_angstrom": [10.5, 10.5, 29.0], "elements": "O Si O O O Si Si Si Si O O Si O O Si O O Si O O O Si O O O O O Si Si Si O O O O O Si O Si O Si O O O Si Si O O O Si Si O O Si O Si O O O O O O Si O O Si O O O O O O Si Hf O O Hf O Hf O Hf O O Hf O Hf O O O O O Hf Hf Hf O O Hf O O O Hf O Hf O Hf O O O O Hf Hf Hf Hf O Hf O O O Hf O O O O O Hf O Hf O O O O Hf O O O O Hf O O O O O Hf O O Be O O O O O Be Sn Sn O Sn O Be O O O Be O O Sn", "tags": "00010110100001111010110111100011010001011100000110011110100001100101011122221121112222111111222122112222111122111222211221212211111221112122221111111111111111111111", "positions_angstrom": [[9.705, 2.914, 5.577], [5.353, 4.503, 6.988], [2.316, 9.972, 6.102], [5.994, 3.748, 10.892], [0.91, 6.389, 7.918], [5.65, 5.555, 14.499], [2.612, 10.073, 12.186], [0.956, 6.766, 6.318], [1.567, 5.318, 11.239], [6.154, 0.969, 8.183], [7.594, 1.298, 6.015], [10.492, 2.656, 8.727], [0.578, 3.699, 7.632], [7.565, 8.583, 10.702], [4.454, 1.968, 11.647], [1.378, 6.833, 10.56], [2.151, 10.098, 10.607], [9.18, 1.547, 6.354], [5.519, 9.991, 10.197], [6.654, 5.392, 6.608], [0.41, 4.417, 11.993], [1.293, 0.283, 14.746], [1.204, 1.643, 9.105], [9.559, 9.694, 12.62], [4.933, 6.956, 14.233], [3.947, 0.538, 12.311], [8.273, 3.687, 12.194], [7.882, 5.614, 7.614], [3.874, 9.891, 6.638], [2.011, 6.292, 9.103], [7.228, 5.63, 14.189], [6.366, 6.287, 10.209], [5.508, 2.968, 6.471], [2.546, 5.481, 12.566], [10.183, 0.298, 6.004], [0.75, 9.684, 6.567], [4.953, 0.424, 5.936], [7.703, 7.147, 9.915], [9.308, 1.839, 7.952], [3.43, 4.188, 13.254], [10.094, 10.41, 10.225], [3.339, 3.048, 12.127], [0.666, 5.363, 5.495], [6.073, 1.426, 6.618], [3.725, 6.947, 6.801], [9.153, 5.271, 6.769], [5.13, 4.514, 8.609], [2.196, 4.78, 9.821], [9.685, 3.345, 11.593], [10.303, 4.247, 6.311], [4.221, 5.457, 6.343], [9.843, 3.377, 9.985], [1.029, 0.078, 9.531], [7.841, 0.616, 11.141], [6.284, 4.723, 9.71], [3.804, 10.355, 8.202], [10.033, 1.82, 12.072], [2.442, 7.147, 5.865], [4.506, 8.368, 6.564], [0.769, 9.697, 8.2], [0.193, 8.203, 6.101], [6.744, 9.914, 11.224], [6.35, 9.678, 12.746], [7.91, 7.113, 8.264], [4.909, 0.551, 9.152], [10.229, 0.291, 15.19], [7.689, 4.542, 8.835], [4.335, 1.769, 10.04], [3.37, 6.848, 8.397], [3.026, 8.629, 12.741], [8.973, 6.641, 10.834], [9.403, 0.422, 11.567], [0.771, 5.978, 22.548], [0.763, 1.975, 20.98], [0.771, 4.501, 21.164], [4.269, 0.724, 22.56], [1.315, 8.756, 17.534], [2.523, 4.096, 17.669], [2.521, 4.827, 22.98], [0.531, 1.699, 18.87], [2.524, 3.101, 19.352], [3.822, 2.54, 17.18], [6.019, 3.387, 21.454], [6.021, -0.425, 22.986], [0.768, 0.72, 22.56], [7.767, 9.754, 21.166], [5.907, 3.112, 19.261], [4.727, 1.992, 14.835], [9.34, 0.784, 18.403], [9.509, 8.479, 19.339], [8.679, 6.406, 15.266], [4.12, 1.433, 18.839], [7.77, 5.976, 22.55], [4.266, 7.224, 20.972], [0.769, 9.756, 21.158], [7.721, 1.863, 18.834], [2.518, 2.017, 22.934], [7.764, 1.977, 20.974], [0.695, 3.066, 17.404], [8.754, 9.548, 15.589], [6.022, 7.267, 22.928], [7.769, 0.725, 22.558], [4.27, 9.752, 21.171], [2.519, 3.385, 21.458], [9.539, 3.208, 19.381], [2.141, 0.52, 18.992], [10.098, 4.95, 15.616], [4.958, 4.541, 13.421], [6.019, 8.638, 21.456], [9.518, 8.641, 21.444], [5.721, 9.562, 17.046], [9.668, 4.499, 17.725], [4.684, 9.672, 15.182], [4.27, 5.971, 22.555], [2.513, 7.27, 22.925], [9.512, 2.021, 22.936], [7.765, 7.226, 20.965], [0.666, 7.372, 18.854], [2.657, 8.197, 19.365], [9.52, 4.832, 22.978], [4.269, 4.5, 21.165], [2.507, 4.095, 14.62], [9.52, 7.272, 22.915], [4.472, 7.141, 18.833], [4.266, 1.973, 20.975], [2.518, 8.638, 21.45], [9.472, 6.026, 18.988], [10.156, 6.568, 13.542], [9.971, 7.888, 16.056], [6.038, 8.5, 19.253], [7.858, 7.354, 18.743], [9.521, -0.423, 22.976], [6.02, 4.825, 22.978], [7.042, 0.129, 15.508], [7.854, 3.343, 17.466], [6.138, 4.536, 17.727], [2.515, -0.425, 22.979], [3.96, -0.361, 17.893], [7.769, 4.504, 21.163], [0.772, 7.226, 20.962], [6.016, 2.018, 22.929], [9.518, 3.389, 21.459], [1.172, 5.609, 17.91], [8.16, 8.157, 14.199], [6.851, 3.198, 11.996], [1.511, 0.318, 13.114], [7.618, 8.636, 17.101], [2.166, 1.364, 15.495], [5.414, 4.906, 15.949], [1.793, 9.266, 15.127], [2.488, 9.569, 18.299], [9.053, 7.818, 12.422], [1.107, 5.514, 14.422], [6.144, 0.735, 18.298], [5.664, 0.524, 14.026], [5.919, 1.962, 12.421], [1.046, 8.246, 16.088], [4.029, 5.261, 18.225], [6.285, 6.02, 19.005], [2.058, 6.901, 15.431], [3.547, 1.884, 15.745], [7.931, 5.856, 17.05], [4.669, 7.813, 17.004], [3.489, 8.176, 14.658]]}, "run_times": ["melt and quench of 2 cells with the learned potential PET-MAD, 64 runs (164 atoms): 2,167 to 7,486 s each on 4 vCPUs (AMD EPYC, Intel Xeon).", "r²SCAN relaxation, 128 runs (164 atoms): 135 to 988 s each on 16 vCPUs (AMD EPYC, Intel Xeon).", "HSE06 single point, 4 runs (164 atoms): 730 to 1,393 s each on 16 vCPUs (AMD EPYC, Intel Xeon)."]}